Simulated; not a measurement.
{"formula": "SrF3", "space_group": "Cmcm", "property": "band gap", "method": {"name": "HSE06, without phonons or spin–orbit coupling", "program": "dft", "known_error": "We have no test on such magnets, and in our tests on 44 magnetic insulators of 3d metals HSE06 missed the measured gap by 0.7 eV on average."}, "notes": ["The least direct gap is taken within one spin.", "HSE06's band edges were sought on its k-mesh, at points where the ground state's bands lie at or near their edges, and where its own levels pointed to a narrower gap. So a place that symmetry doesn't fix is usually taken from those bands, and is only rough.", "Coordinates of k are in the reciprocal axes of the conventional cell.", "The remaining notes are on the crystal's structure and ground state.", "r²SCAN can choose the wrong magnetic order, or give one to a crystal that really has none."], "caution": "The crystal's structure or ground state is in some doubt; see the notes after the results.", "values": {"band_gap_eV": 3.05, "gap_type": "indirect, but nearly direct", "valence_top_at": "zone-boundary point k = (0, 1, 0)", "conduction_bottom_at": "near k = (0.03, 0.61, 0)", "least_direct_gap_eV": 3.06, "least_direct_gap_at": "zone-boundary point k = (0, 1, 0)", "sizes_of_the_largest_moments_within_atomic_spheres_μB": {"F": 0.47}}, "structure": {"cell": {"a": 4.284, "b": 6.989, "c": 7.662}, "sites": [["Sr", "4c", 0, 0.2305, 0.25], ["F", "4c", 0, 0.5733, 0.25], ["F", "8f", 0, 0.122, 0.5675]], "relaxed_in": "r²SCAN", "starting_structure": "a guess, made by putting other elements into another crystal's structure, and relaxing or resizing it with learned potentials"}, "ground_state": {"method": "r²SCAN", "program": "dft", "energy_above_hull_meV_per_atom": 58, "band_gap_eV": 1.65, "magnetic_order": "ferromagnetic", "kind_of_order_is_decided_in_this_method": false}, "notes_on_the_results": {"notes": ["Both edges belong to the minority spin.", "The remaining notes are on the crystal's structure and ground state.", "The crystal's relaxation began in space group Pnma with 16 atoms in the primitive cell, and ended within 0.03 Å of the higher symmetry of space group Cmcm.", "Another structure of this formula, one from the Materials Project in space group P2_1/m, lies 10 meV per atom below the crystal.", "The magnetic order is undecided, since the lowest states are too close to rank with confidence."]}, "run_times": {"this_property": ["HSE06 single point with band energies (8 atoms, 60 k-points, bands at 10 k-points, spin-polarised): 15 s on 16 vCPUs (Intel Xeon)."]}}